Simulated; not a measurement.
{"fragment": "cyclo[CH(SiI2)CHCHCHCH]", "formula": "SiC5H5I2", "face": "NbSi₂(10-12)", "about": "Part of a network of reactions for the thermal atomic layer deposition of NbSi2 on itself. The slab was cut from the crystal at rev-vdW-DF2's lattice (a = 4.810, c = 6.607 Å), and is 7.6 Å thick, with its lowest 52% of atoms held and Si outermost. In rev-vdW-DF2 it had the lowest surface energy, by only 1 to 3%, of 24 endings of 6 low-index faces that aren't polar, each in its smallest cell, at chemical potentials midway between those of the film's equilibria with its two neighbouring solids. In rev-vdW-DF2's tests of this slab with Cl, CO and an adatom, a finer k-mesh than the energies' moved an energy of adsorption by up to 0.006 eV (0.5%), a wider cell (where the site was the same) by 0.01 eV (1.0%), and more held layers by 0.03 eV (2.5%), where the percentages are of those energies' mean size.", "method": "Plane-wave PAW DFT. rev-vdW-DF2 made the structures and vibrations, from starts that learned potentials proposed, and r²SCAN+rVV10, optB88-vdW and RPBE are single points on those structures. optB88-vdW is close kin to rev-vdW-DF2, so their agreement shows little, and RPBE has no dispersion, so it binds large fragments too weakly. A star marks what is adsorbed. Each fragment is alone in its cell on a clean face, where a film that grows is crowded and rough. Energies are electronic, with no zero-point energy unless they say so. The slab is Nb27Si60, with its lowest 45 atoms held, in a cell of 1.53 nm² by 25 Å, with a dipole correction. Its k-mesh is 2×2 shifted for structures and 3×3 shifted for energies, which are extrapolated from a Gaussian smearing of 0.2 eV. Each energy had a search for lower electronic states. rev-vdW-DF2's also tested for a magnet, and the other methods have spin only where it found one. Free molecules and solids were relaxed in rev-vdW-DF2 too, in cells and meshes of their own, and each method has one cutoff for them and the slab. Atoms count as bonded within 1.22 times the sum of their covalent radii plus 0.1 Å, and hollows of different stacking aren't told apart. Wavenumbers are with the slab held still, so by the reduced mass the stretch of a bond to one of its atoms is too low, by up to about half where that atom is much the lighter.", "search": "The learned potential PET-MAD relaxed 112 starts, which were made by docking it at random sites. It then tried 96 changes to the lowest. Another learned potential relaxed 144 more starts. DFT relaxed 3 of the proposed structures. Its state came from none of those searches' starts, but from a second search or a saddle's descent.", "known_errors": ["Against 9 binding energies of H, O and small molecules on Ru, Rh and Ir, derived from measurements, the mean absolute error was 0.33 eV (29% of the mean size) in rev-vdW-DF2, 0.49 (43%) in r²SCAN+rVV10, 0.33 (29%) in optB88-vdW and 0.29 (25%) in RPBE. In rev-vdW-DF2, all of them were too strong. RPBE's error is mostly that of NH₃ and two alkanes, which it binds too weakly or not at all. In rev-vdW-DF2, 7 differences between them of over 0.2 eV (0.61 on average) were 25% off, and 100% had the right sign. So rev-vdW-DF2 missed our pass mark (0.2 eV and 25%, with differences under 50% off and 85% right in sign). Trends between faces are barely tested. No measured case had a halogen, a precursor or a large ligand, or was on Mo or a compound.", "A random 75 early fragments were searched again, about three times as hard and from another seed. In rev-vdW-DF2 that found a state over 0.1 eV lower (3% of a mean formation energy) in 6 of them, by at most 0.8 eV. The larger ones among them had had about 50 to 65 starts on PET-MAD, where later ones have 112."], "first_starts_that_became_something_else_on_PET-MAD": {"cyclo[CH(SiI)CHCHCHCH]* + I*": 22, "cyclo[CH(Si)CHCHCHCH]* + 2 I*": 3, "(Cp)* + SiI* + I*": 2, "cyclo[CCHCH(SiI2)CHCH]* + H*": 2, "others": 5}, "formation_energy_eV": {"reaction": "2 HI(g) + SiH4(g) + 5 CH4(g) → cyclo[CH(SiI2)CHCHCHCH]* + 10.5 H2(g)", "rev-vdW-DF2": 2.15, "r²SCAN+rVV10": 2.85, "optB88-vdW": 2.32, "RPBE": 5.15, "range": "3.00 eV, 96% of their mean size (0.70 eV without RPBE)", "signs": "agree"}, "in_rev-vdW-DF2": {"bonded": "I to 1 Nb and 1 Si (×2); Si to 2 Nb and 2 Si; C to 1 Si (×2); C to 1 Nb", "bonds_to_the_slab_Å": {"I1–Si(s)": [2.67], "I1–Nb(s)": [3.1], "Si2–Nb(s)": [2.56, 2.57], "Si2–Si(s)": [2.76, 2.78], "I3–Si(s)": [3.09], "I3–Nb(s)": [3.15], "C6–Si(s)": [1.99], "C10–Nb(s)": [2.79], "C12–Si(s)": [1.97]}, "own_bonds_Å": {"Si2–I3": 2.66, "Si2–C4": 1.9, "C4–C6": 1.55, "C6–C8": 1.5, "C8–C10": 1.37, "C4–C12": 1.55, "C10–C12": 1.5}, "bader_charge_e": -1.74, "bader_charges_e": {"I1": -0.37, "Si2": 0.76, "I3": -0.37, "C4": -0.62, "C6": -0.53, "C8": -0.13, "C10": -0.13, "C12": -0.56}, "work_function_eV": {"clean": 4.98, "with_it": 4.36}, "d_band_centre_of_the_bonded_atoms_when_clean_eV": 0.62, "largest_move_of_a_slab_atom_Å": 0.2, "poses_and_their_eV_above_it_on_the_structures_mesh": [["I to 1 Nb and 1 Si (×2); Si to 2 Nb and 2 Si; C to 1 Si (×2); C to 1 Nb", 0.0], ["Si to 1 Nb and 1 Si; I to 1 Nb and 1 Si; C to 1 Si (×2); C to 1 Nb (×2)", 0.14]], "structure_Å": "I1 0.00 0.00 1.66; Si2 0.12 -3.13 0.95; I3 2.26 -3.85 2.36; C4 -1.29 -3.64 2.11; H5 -1.15 -3.36 3.17; C6 -1.42 -5.16 1.89; H7 -0.97 -5.78 2.68; C8 -2.88 -5.38 1.64; H9 -3.35 -6.36 1.71; C10 -3.53 -4.20 1.43; H11 -4.60 -4.08 1.31; C12 -2.59 -3.03 1.51; H13 -2.98 -2.17 2.07; Nb(s) 0.20 -1.51 -1.03; Si(s) 1.15 1.06 -0.50; Nb(s) 1.64 -4.41 -0.68; Si(s) -2.23 -2.47 -0.34; Si(s) -0.70 -5.65 0.10; Si(s) 2.64 -1.92 -0.03; Nb(s) -3.04 -5.12 -1.15"}, "doubts": ["Some of these results are doubtful; see the notes after them."], "notes_on_the_results": {"doubts": ["It is 0.14 eV higher in rev-vdW-DF2 in the lowest pose found with no bond past the usual limit.", "In DFT 1 of its 3 starts didn't stay whole, and the lowest of those became cyclo[CH(SiI)CHCHCHCH]* + I*, so this minimum may be a high and short-lived one, whose energy is no guide to how strongly the face binds it."]}, "run_times": ["a search for a fragment's poses with the learned potential PET-MAD (100 atoms): 926 s on 16 vCPUs (Intel Xeon).", "relaxations with a learned potential, and not DFT (100 atoms): 30 s on one shared H100.", "rev-vdW-DF2 relaxation of a slab, 4 runs (87 to 100 atoms): 33 to 368 s each on 16 vCPUs (AMD EPYC, Intel Xeon).", "rev-vdW-DF2 single point on a slab, with a search for lower electronic states, 3 runs (87 to 100 atoms): 16 to 315 s each on 16 vCPUs (AMD EPYC).", "r²SCAN+rVV10 single point on a slab, with a search for lower electronic states, 2 runs (87 to 100 atoms): 89 to 169 s each on 16 vCPUs (AMD EPYC).", "optB88-vdW single point on a slab, with a search for lower electronic states, 2 runs (87 to 100 atoms): 48 to 53 s each on 16 vCPUs (AMD EPYC).", "RPBE single point on a slab, with a search for lower electronic states, 2 runs (87 to 100 atoms): 24 to 44 s each on 16 vCPUs (AMD EPYC).", "rev-vdW-DF2 force constants of an adsorbate by finite differences in the DFT code, 3 runs (100 atoms): 415 to 962 s each on 16 vCPUs (AMD EPYC, Intel Xeon)."]}